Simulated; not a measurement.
{"formula": "BiIrTe", "space_group": "P2_1/c", "property": "relaxed structure and formation energy", "method": {"name": "r²SCAN+rVV10", "program": "dft"}, "notes": ["A learned potential took the relaxation's first steps, and DFT finished it. No distortion of lower symmetry was looked for, except any that an order of spins or orbitals brings, so the crystal may be unstable against one.", "The values with spin–orbit coupling rest on a further run, with no atom moved. All the others leave it out. In our tests on four compounds of Pb, formation energies lay 0.12 eV per atom below measured enthalpies on average without the coupling, and 0.03 below with it.", "The hull is built from a list of measured and predicted phases of these elements, in the same method. Most of those were relaxed by a learned potential and then loosely by DFT, which in a few left the potential's cell as it was.", "In our tests the cohesive energies of 22 transition metals missed by 0.4 eV per atom on average, and a compound carries its elements' errors in proportion.", "Without spin–orbit coupling, which lowers free atoms of Tl, Pb, Bi and Po, the cohesive energy is too high.", "The states at the Fermi level are averaged over about 0.1 eV.", "The formation energy is relative to rhombohedral Bi, fcc Ir and trigonal Te."], "structure": {"cell": {"a": 6.806, "b": 6.533, "c": 6.808, "beta": 105.6}, "sites": [["Bi", "4e", 0.1378, 0.1383, 0.3628], ["Ir", "4e", 0.259, 0.507, 0.253], ["Te", "4e", 0.3582, 0.6296, 0.641]], "relaxed_in": "r²SCAN+rVV10", "before_relaxation": {"source": "a calculated one from the Alexandria database", "space_group": "P2_1/c", "cell": {"a": 6.889, "b": 6.594, "c": 6.889, "beta": 105.56}, "sites": [["Bi", "4e", 0.1372, 0.1382, 0.3631], ["Ir", "4e", 0.2595, 0.5072, 0.2533], ["Te", "4e", 0.3591, 0.63, 0.6399]]}}, "values": {"formation_energy_eV_per_atom": -0.279, "energy_above_hull_meV_per_atom": 18, "cohesive_energy_eV_per_atom": 4.49, "band_gap_eV": 0.0, "states_at_fermi_level_per_eV_per_atom": 0.13, "unenhanced_sommerfeld_coefficient_mJ_per_K2_per_mol_of_atoms": 0.31, "density_g_per_cm3": 12.05, "volume_Å3_per_atom": 24.3, "magnetic_order": "none", "formation_energy_with_spin_orbit_eV_per_atom": -0.234, "band_gap_with_spin_orbit_eV": 0.0, "states_at_fermi_level_with_spin_orbit_per_eV_per_atom": 0.09, "dimensions_of_bonding": 3, "is_polar": false, "nearest_neighbours_Å": {"Ir–Te": 2.64, "Bi–Ir": 2.71}, "neighbours": {"Bi": "3 Ir (1 at 2.71, 1 at 2.73 and 1 at 2.74 Å) and 1 Te at 2.97 Å [2 more Te at 3.69 to 3.76 Å]", "Ir": "3 Te (1 at 2.64, 1 at 2.66 and 1 at 2.67 Å) and 3 Bi (1 at 2.71, 1 at 2.73 and 1 at 2.74 Å)", "Te": "3 Ir (1 at 2.64, 1 at 2.66 and 1 at 2.67 Å) and 1 Bi at 2.97 Å [TeIr₃Bi tetrahedron, angles 98 to 123°]"}, "shortest_distances_of_other_pairs_Å": {"Bi–Bi": 3.49}, "lowest_mixture_of_other_formulas": [{"formula": "IrBi2", "space_group": "P2_1/c", "share_of_atoms": 0.5, "formation_energy_eV_per_atom": -0.06, "structure_is_from": "the Materials Project"}, {"formula": "IrTe2", "space_group": "C2/m", "share_of_atoms": 0.5, "formation_energy_eV_per_atom": -0.341, "structure_is_from": "the Materials Project"}], "energy_above_that_mixture_meV_per_atom": -78}, "measured": ["Measured on IrBiTe (mayingite, Pa-3): density 12.77 g/cm³ (from X-ray cell).", "Measured on IrBiTe (pyrite-type derivative): density 12.79 g/cm³ (298 K, X-ray density)."], "notes_on_the_results": {"notes": ["Through its 3 Te, Ir shares an edge with 1 Ir, and corners with 4 Ir (Ir–Te–Ir 122 to 123°). That count leaves out Bi.", "The crystal lies 18 meV per atom above another structure of this formula, one from the Materials Project in space group P2_13. That structure has a formation energy of −0.296 eV per atom and 23.3 Å³ per atom, and is listed with 12 atoms in its primitive cell. On its own mesh of k-points, that structure's gap is 0.8 eV in r²SCAN+rVV10 (a full calculation, which looks between those k-points, may find it up to 1 eV narrower, or closed).", "No lower state came from starting with parallel spins.", "It has no gap, as the valence and conduction bands overlap, by at least 0.53 eV.", "With spin–orbit coupling it has no gap, as the valence and conduction bands overlap by at least 0.39 eV. Without it there is none, as they overlap by at least 0.53 eV. The two overlaps come from different k-points, so a change in them needn't all be the coupling's."], "on_the_method": {"known_error": "On compounds with a large volume per atom in our tests, it missed measured formation enthalpies by 0.06 eV per atom and volumes by 1.7% on average. Its competing phases and elements may have used any of our builds. Put on one zero, their energies agreed within 0.13 meV per atom in nine of ten, but about one magnetic run in fifty ended in another state."}}, "run_times": {"relaxation_and_ground_state": ["The learned potential PET-MAD, first guess at the structure, which DFT may not use (12 atoms): 13 s on 4 vCPUs (AMD EPYC).", "r²SCAN+rVV10 single point (12 atoms, 36 k-points, spin-polarised): 26 s on 4 vCPUs (Intel Xeon).", "r²SCAN+rVV10 single point, 4 runs (12 atoms): from 8 s (120 k-points, light settings) to 19 s (288 k-points) on 16 vCPUs (Intel Xeon), summing to 61 s.", "r²SCAN+rVV10 relaxation (12 atoms, 150 k-points, 5 steps): 27 s on 16 vCPUs (Intel Xeon).", "r²SCAN+rVV10 single point with band energies, 3 runs (12 atoms, 150 k-points): from 12 s (bands at 25 k-points) to 22 s (bands at 224 k-points) on 16 vCPUs (Intel Xeon), summing to 49 s.", "r²SCAN+rVV10 single point with density of states (12 atoms, 72 k-points, 576-point k-mesh for the density of states): 18 s on 16 vCPUs (Intel Xeon).", "r²SCAN+rVV10+SOC single point with density of states (12 atoms, 72 k-points, 576-point k-mesh for the density of states): 81 s on 16 vCPUs (Intel Xeon).", "r²SCAN+rVV10+SOC single point with band energies (12 atoms, 72 k-points, bands at 15 k-points): 59 s on 16 vCPUs (Intel Xeon).", "Together these used 81 vCPU-minutes."]}}